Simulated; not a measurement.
{"formula": "CoO", "space_group": "R-3m", "property": "relaxed structure and ground state", "method": {"name": "vdW-DF-cx", "program": "VASP 6.6.1", "in_general": "The crystal is relaxed with density functional theory in VASP, a plane-wave PAW code, using vdW-DF-cx, a nonlocal van der Waals functional, with spin. DFT starts from a learned potential's guess (PET-MAD or PET-OMat) where that lies near the starting structure, and from the starting structure too where the guess goes far. A few collinear magnetic orders are tried wherever a moment survives, and the relaxation keeps the starting symmetry unless such an order lowers it. All this is at 0 K, for perfectly ordered crystals, without zero-point energy, spin–orbit coupling or a Hubbard U. VASP gives the energies, forces and stresses, and our own optimiser moves the atoms and the cell, with the stress corrected for the finite cutoff.", "caveats": ["This functional's exchange is a GGA's, which makes a magnetic insulator's gap far too narrow, or closes it. In our test rev-vdW-DF2 gave NiCl₂ 1.0 eV, where HSE06 gave 4.2.", "The ground state's runs didn't search the filling of the open d or f shell, so a state of lower energy, perhaps with a gap, may have been missed."]}, "notes": ["This functional's exchange is a GGA's, which makes a magnetic insulator's gap far too narrow, or closes it. In our test rev-vdW-DF2 gave NiCl₂ 1.0 eV, where HSE06 gave 4.2."], "values": {"volume_Å3_per_atom": 8.84, "density_g_per_cm3": 7.04, "formation_energy_eV_per_atom": -0.707, "band_gap_eV": 0.0, "magnetic_order": "antiferromagnetic", "net_spin_moment_μB_per_formula_unit": 0.0, "largest_atomic_spin_moment_μB": 2.29}, "structure": {"cell": {"a": 2.765, "c": 8.013}, "sites": [["Co", "3a", 0, 0, 0], ["O", "3b", 0, 0, 0.5]], "relaxed_in": "vdW-DF-cx", "starting_structure": "a measured one from the Crystallography Open Database", "before_relaxation": {"space_group": "Fm-3m", "cell": {"a": 4.263}, "sites": [["Co", "4a", 0, 0, 0], ["O", "4b", 0.5, 0.5, 0.5]]}}, "measured": ["The calculation began from the structure of COD 1533087 (Sasaki et al., Proceedings of the Japan Academy Series B, 1979, doi:10.2183/pjab.55.43)."], "notes_on_the_results": {"notes": ["Relaxed CoO: space group R-3m, 2 atoms in the primitive cell, 8.84 Å³ per atom, 7.04 g/cm³", "The crystal began in space group Fm-3m with 2 atoms in the primitive cell, and lost some of that symmetry.", "Neighbours: Co has 6 O at 2.08 Å and 6 Co at 2.76 Å [CoO₆ octahedron, angles 83 to 97°]. O has 6 Co at 2.08 Å.", "Formation energy: −0.707 eV per atom, from ferromagnetic hcp Co (space group P6_3/mmc) and O₂ molecules.", "Magnetism: antiferromagnetic, with no net moment. Spins are parallel out to 2.76 Å, and opposed in all of the Co–Co pairs at 3.11 Å and in all at 4.16 Å. The spins form alternating (001) layers, 2.7 Å apart. In the usual cubic axes of the undistorted crystal, they are (111) layers. The pairs that O bridges at over 140° are Co–O–Co at 4.16 Å (180°), all opposed. The moments within atomic spheres, whose radii are about 0.4 of each atom's shortest bond and so grow with it, are Co ±2.29 μB.", "This is the lowest state found from 15 collinear starts. On the structure to which parallel spins first relaxed, rougher runs with fewer k-points give the states these energies in meV per Co, by the share of Co–Co pairs that are opposed: this order (half at 2.96 Å and all at 4.19 Å), −154; 1/4 at 2.96 Å and half at 4.19 Å, −97; 1/3 at 2.96 Å and 1/3 at 4.19 Å, −23; parallel, 0. With each relaxed and with the full k-points, this state lies 238 meV per Co below parallel spins. The list leaves out further states, from +8.2 up.", "Parallel spins gain 27 meV per Co on leaving the crystal's symmetry, under which the electrons share a degenerate level's orbitals equally. That comes from filling some of those orbitals rather than others, together with the distortion, and mostly from the filling if the atoms hardly move. The comparison of the orders allows for it.", "Band gap (vdW-DF-cx): none, so it is a metal. The density of states at the Fermi level, averaged over about 0.1 eV, is 0.83 per eV per atom."]}, "run_times": {"this_calculation": ["VASP, vdW-DF-cx single point, 20 runs (light settings): from 9 s (2 atoms, 9×9×9 k-mesh) to 65 s (4 atoms, 512 k-points, spin-polarised) on 16 vCPUs, summing to 9.8 min.", "The learned potential PET-OMat, finite-difference Hessian to precondition DFT's relaxation, 7 runs: from 7 s to 9 s (both of those: 4 atoms) on 4 vCPUs (AMD EPYC), summing to 54 s.", "VASP, vdW-DF-cx relaxation, 7 runs (spin-polarised): from 63 s (2 atoms, 13×13×13 k-mesh, 3 steps) to 9.8 min (4 atoms, 3,200 k-points, 3 steps) on 16 vCPUs, summing to 32 min.", "VASP, vdW-DF-cx single point with band energies (4 atoms, 3,200 k-points, bands at 319 k-points, spin-polarised): 1.9 min on 16 vCPUs (AMD EPYC).", "Together these used 12 vCPU-hours."]}}